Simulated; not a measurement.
{"formula": "NbSn2", "space_group": "Fddd", "property": "pair of antisites", "of": {"defect": "Nb and Sn on each other's sites", "charge": 0}, "method": {"name": "r²SCAN supercell, relaxed in a fixed cell", "program": "dft", "known_error": "It wasn't checked against measurement; in seven tests a larger cell changed it by up to 0.34 eV, and may change it by more where the two atoms aren't neighbours or leave their sites."}, "notes": ["Two nearby atoms of unlike elements, from among Nb and Sn, were exchanged in a supercell of 48 atoms that repeats every 9.9 Å, and all atoms were relaxed in the fixed cell.", "An element's sites are numbered in the order in which the structure lists them.", "The values leave out spin–orbit coupling."], "caution": "The crystal's structure or ground state is in some doubt; see the notes after the results.", "structure": {"origin_choice": 2, "cell": {"a": 5.701, "b": 9.873, "c": 19.209}, "sites": [["Nb", "16g", 0.125, 0.125, 0.2523], ["Sn", "16f", 0.125, 0.2932, 0.125], ["Sn", "16g", 0.125, 0.125, 0.5422]], "relaxed_in": "r²SCAN", "starting_structure": "a measured one from the Crystallography Open Database"}, "values": {"energy_to_exchange_two_nearby_atoms_eV": 2.26}, "ground_state": {"method": "r²SCAN", "program": "dft", "energy_above_hull_meV_per_atom": 0, "magnetic_order": "none"}, "notes_on_the_results": {"notes": ["The cheapest pair is Nb–Sn1 (2.87 Å), whose exchange takes 2.26 eV.", "The mean distance to the atoms that were nearest to each site goes from 2.92 to 3.10 Å with Sn on Nb's site and from 2.91 to 2.92 Å with Nb on Sn1's site. The distances that shorten by 0.4 Å or more, to under 3.6 Å, are 2 Nb–Sn from 3.66 to 2.93 Å and 2 Sn–Sn from 3.66 to 3.24 Å. One Nb atom moves by 0.9 Å.", "A learned potential (PET-OMat) gave DFT its first guesses, and found no other low minimum by pushing the atoms around this pair, leaving aside any in which it goes back. Also relaxed: Nb–Sn2 (2.95 Å), 0.31 eV higher; Nb–Sn1 (2.96 Å) from its first guess, 0.38 eV higher; Nb–Sn2 (2.98 Å), 0.44 eV higher; Nb–Sn1 (2.96 Å) from a pushed guess, 0.61 eV higher.", "The remaining notes are on the crystal's structure and ground state.", "Only estimates put some other structures of this formula higher, so one may still be lower. They rest on stored DFT results in the DFT code's r²SCAN+rVV10, shifted by a fit to the scale of the DFT code's r²SCAN. Only the shift depends on structures that a learned potential relaxed."]}, "run_times": {"this_property": ["The learned potential PET-OMat, relaxations of a supercell with an antisite pair (48 atoms, 4 defect positions): 32 s on 16 vCPUs (AMD EPYC).", "r²SCAN relaxation in a fixed cell, 6 runs (48 atoms, 3×3×3 k-mesh): from 9.8 min (5 steps) to 31 min (17 steps) on 16 vCPUs, summing to 1.8 h.", "r²SCAN single point, 12 runs: from 22 s (12 atoms, 576 k-points) to 21 min (48 atoms, 3×3×3 k-mesh, spin-polarised) on 16 vCPUs, summing to 1.7 h.", "r²SCAN single point (12 atoms, 108 k-points): 17 s on 4 vCPUs (Intel Xeon).", "Together these used 56 vCPU-hours.", "Its runs, timed or not, include those on the perfect crystal."]}}